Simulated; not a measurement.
{"formula": "CuMn2GeS4", "space_group": "I-42m", "property": "phonon spectrum", "method": {"name": "harmonic phonons by finite displacements in r²SCAN", "program": "The DFT code for the forces and phonopy 4.13 for the dynamical matrices, with our own scripts for the force constants, their interpolation and the sums", "known_error": "In our tests on crystals that r²SCAN makes magnetic metals, the highest optical frequency at Γ, without any longitudinal shift, was typically 4% from the measured one and at worst 19% (12 crystals), but it gave a stable ferromagnet (hcp Co) a large imaginary mode in two programs. Those tests had phonopy's usual interpolation, and not this one, which hasn't been tested against measurement. It's least sure for the softest sound waves, which it can make too stiff or too soft, and so for the displacements, above all in layers, chains or molecules."}, "notes": ["The force constants are from frozen waves at 4 distinct wavevectors, on a superlattice that is at least 10 Å across.", "The electrons are smeared by 0.15 eV, which weakens any anomaly that comes from the Fermi surface.", "The sums over the modes are given whether or not the crystal survives to each temperature, and leave out anharmonicity, thermal expansion, the electrons' part and the spins' part.", "The k-points can move a metal's low modes far: in our tests a denser mesh raised one by half in one metal, and made a large imaginary one real in another.", "An instability that the Fermi surface causes between the calculated wavevectors could be missed, as could a weak one to a uniform strain.", "The Debye temperature is that of a Debye spectrum with the same mean frequency, and can lie far from the usual one, which rests on the sound waves.", "Wavevectors q are in the reciprocal axes of the conventional cell.", "The remaining notes are on the crystal's structure and ground state.", "r²SCAN can give a metal moments that are too large, or that the real one lacks, and can choose the wrong order."], "caution": "Some of these results are doubtful; see the notes after them.", "structure": {"cell": {"a": 5.459, "c": 11.101}, "sites": [["Cu", "2a", 0, 0, 0], ["Mn", "4d", 0, 0.5, 0.25], ["Ge", "2b", 0, 0, 0.5], ["S", "8i", 0.2435, 0.2435, 0.1219]], "relaxed_in": "r²SCAN", "starting_structure": "a calculated one from the Open Quantum Materials Database"}, "values": {"has_imaginary_modes": false, "highest_frequency_cm-1": 313, "optical_frequencies_at_gamma_cm-1": [77, 77, 91, 99, 99, 105, 171, 171, 188, 238, 240, 240, 261, 265, 265, 266, 272, 287, 288, 288, 313], "frequencies_at_zone_boundary_cm-1": {"q = (0, 0, 1)": [42, 42, 63, 63, 80, 83, 83, 89, 123, 141, 175, 175, 230, 235, 236, 236, 272, 272, 276, 286, 286, 298, 305, 311], "q = (1/2, 1/2, 0)": [54, 54, 59, 65, 67, 68, 82, 96, 149, 156, 157, 182, 230, 239, 254, 259, 261, 267, 277, 279, 281, 295, 297, 309], "q = (1/2, 0, 1/2)": [57, 60, 66, 76, 81, 85, 101, 102, 125, 144, 167, 175, 215, 234, 245, 249, 268, 277, 277, 279, 293, 296, 308, 313]}, "dispersion_cm-1": {"(ζ, 0, 0)": {"ζ = 0": [0, 0, 0, 77, 77, 91, 99, 99, 105, 171, 171, 188, 238, 240, 240, 261, 265, 265, 266, 272, 287, 288, 288, 313], "ζ = 1/4*": [30, 35, 65, 75, 77, 89, 90, 102, 111, 163, 171, 183, 222, 243, 244, 251, 268, 271, 277, 279, 286, 291, 297, 310], "ζ = 1/2*": [56, 59, 64, 66, 90, 92, 99, 100, 124, 147, 163, 175, 215, 234, 248, 250, 268, 269, 281, 282, 291, 298, 306, 311], "ζ = 3/4*": [51, 62, 66, 69, 78, 83, 87, 93, 129, 143, 166, 175, 222, 227, 246, 252, 261, 263, 285, 290, 294, 297, 302, 310], "ζ = 1": [42, 42, 63, 63, 80, 83, 83, 89, 123, 141, 175, 175, 230, 235, 236, 236, 272, 272, 276, 286, 286, 298, 305, 311]}, "(ζ, ζ, 0)": {"ζ = 0": [0, 0, 0, 77, 77, 91, 99, 99, 105, 171, 171, 188, 238, 240, 240, 261, 265, 265, 266, 272, 287, 288, 288, 313], "ζ = 1/8*": [22, 22, 48, 77, 79, 88, 90, 102, 109, 167, 170, 186, 227, 241, 244, 262, 262, 269, 270, 280, 284, 288, 295, 311], "ζ = 1/4*": [40, 45, 72, 72, 77, 82, 98, 101, 105, 161, 167, 184, 218, 245, 250, 257, 264, 266, 277, 284, 286, 289, 303, 305], "ζ = 3/8*": [51, 59, 64, 68, 72, 73, 80, 101, 130, 158, 163, 183, 223, 248, 251, 257, 263, 266, 279, 282, 282, 294, 298, 309], "ζ = 1/2": [54, 54, 59, 65, 67, 68, 82, 96, 149, 156, 157, 182, 230, 239, 254, 259, 261, 267, 277, 279, 281, 295, 297, 309]}, "(0, 0, ζ)": {"ζ = 0": [0, 0, 0, 77, 77, 91, 99, 99, 105, 171, 171, 188, 238, 240, 240, 261, 265, 265, 266, 272, 287, 288, 288, 313], "ζ = 1/4*": [15, 15, 36, 76, 76, 90, 96, 96, 103, 172, 172, 184, 238, 239, 239, 257, 263, 267, 267, 277, 288, 288, 295, 311], "ζ = 1/2*": [28, 28, 69, 71, 71, 88, 91, 91, 97, 172, 174, 174, 236, 238, 238, 244, 268, 269, 269, 287, 287, 288, 305, 307], "ζ = 3/4*": [38, 38, 66, 66, 81, 85, 85, 91, 103, 156, 175, 175, 233, 236, 237, 237, 271, 271, 273, 286, 286, 299, 301, 310], "ζ = 1": [42, 42, 63, 63, 80, 83, 83, 89, 123, 141, 175, 175, 230, 235, 236, 236, 272, 272, 276, 286, 286, 298, 305, 311]}}, "density_of_states": {"bin_width_cm-1": 20, "percent_of_modes": [0, 1, 6, 13, 11, 3, 2, 4, 8, 1, 2, 5, 11, 11, 14, 8]}, "mean_frequency_cm-1": 186, "mean_frequency_by_element_cm-1": {"Cu": 107, "Mn": 158, "Ge": 159, "S": 225}, "debye_temperature_of_the_mean_frequency_K": 356, "widest_gap_cm-1": 27, "branch_groups": [{"branches": 12, "range_cm-1": [0, 188], "kinetic_energy_percent": {"Mn": 35, "S": 26, "Cu": 23, "Ge": 16}}, {"branches": 12, "range_cm-1": [215, 313], "kinetic_energy_percent": {"S": 74, "Mn": 15}}], "zero_point_energy_meV_per_atom": 34.5, "vibrational_free_energy_meV_per_atom": {"50 K": 34, "100 K": 30, "200 K": 11, "298 K": -18, "600 K": -150, "1000 K": -384}, "vibrational_entropy_J_per_K_mol_atoms": {"50 K": 4.2, "100 K": 11.6, "200 K": 24.1, "298 K": 32.9, "600 K": 49.6, "1000 K": 62.2}, "isochoric_heat_capacity_J_per_K_mol_atoms": {"50 K": 7.2, "100 K": 14.4, "200 K": 21.0, "298 K": 23.0, "600 K": 24.4, "1000 K": 24.8}, "isochoric_specific_heat_at_298_K_J_per_g_K": 0.492, "mean_on_site_force_constant_N_per_m": {"Cu": 55, "Mn": 106, "Ge": 140, "S": 109}, "rms_displacement_along_one_axis_at_298_K_Å": {"Cu": 0.142, "Mn": 0.126, "Ge": 0.113, "S": 0.123}, "rms_displacement_along_one_axis_at_0_K_Å": {"Cu": 0.056, "Mn": 0.053, "Ge": 0.046, "S": 0.057}, "rms_displacement_by_axis_at_298_K_Å": {"Cu": {"c": 0.142, "perpendicular to c": 0.141}, "Mn": {"c": 0.125, "perpendicular to c": 0.127}, "Ge": {"c": 0.107, "perpendicular to c": 0.116}, "S": {"c": 0.124, "perpendicular to c": 0.122}}}, "ground_state": {"method": "r²SCAN", "program": "dft", "energy_above_hull_meV_per_atom": 105, "magnetic_order": "ferromagnetic", "kind_of_order_is_decided_in_this_method": false}, "notes_on_the_results": {"notes": ["For the interpolation, each force constant is shared among its pair's periodic images, with weights that fall as the seventh power of their distance, and the shares are then adjusted to meet Born and Huang's conditions of rotational invariance and zero stress. That leaves the modes at the superlattice's own wavevectors as they were calculated.", "The zone's boundary is listed only where a wave doubles the cell. The softest mode there has 53% of its kinetic energy on Mn and 42% on S, and moves the atoms mostly perpendicular to c. Mn moves furthest.", "It's calculated as a metal, without LO–TO splitting, so if the real crystal has a gap, the top of each band of modes may be too low.", "The forces are those of its calculated ferromagnetic order at 0 K.", "The dispersion's lines are in the reciprocal axes of the conventional cell, and run from Γ up to the wave that doubles the primitive cell. A point with * is interpolated, which is least sure for the lowest branches, and can make a real mode imaginary, or an imaginary one real.", "The remaining notes are on the crystal's structure and ground state.", "The magnetic order is undecided, since the lowest states are too close to rank with confidence.", "The ground state's bands, in r²SCAN, touch or overlap only slightly, and that functional can close a real gap."]}, "run_times": {"this_property": ["r²SCAN single point (8 atoms, 600 k-points, spin-polarised): 72 s on 4 vCPUs (Intel Xeon).", "r²SCAN single point, 34 runs (spin-polarised): from 31 s (8 atoms, 600 k-points) to 3.5 min (16 atoms, 300 k-points) on 16 vCPUs, summing to 66 min.", "phonopy, phonon spectrum and thermal properties from given force constants (8 atoms): 2 s on 4 vCPUs (AMD EPYC).", "phonopy, phonon spectrum and thermal properties from given force constants (8 atoms): 2 s on 1 vCPU (Intel Xeon).", "phonopy, phonon density of states from given force constants (8 atoms): 1 s on 1 vCPU (Intel Xeon).", "phonopy, phonon dispersion from given force constants (8 atoms): 1 s on 1 vCPU (Intel Xeon).", "Together these used 18 vCPU-hours."]}}